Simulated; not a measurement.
{"material": "Al₀.₂₅Ga₀.₇₅N/AlN on AlN(0001)", "family": "junctions of wurtzite nitrides and oxides", "design": {"substrate": "AlN", "face": "0001", "first": "Al0.25Ga0.75N", "second": "AlN"}, "junction": "Al₀.₂₅Ga₀.₇₅N/AlN on AlN(0001)", "substrate": "AlN", "face": "0001", "method": "VASP. Each layer is strained to the substrate's lattice and relaxed in r²SCAN+rVV10. Its band edges are HSE06's, plus the shift that spin–orbit coupling gives the valence edge in r²SCAN. A superlattice of the two, relaxed in r²SCAN, lines them up. An alloy's conduction edge is the centre of its lowest unfolded valley.", "check_against_measurements": {"summary": "Against ten measured wurtzite junctions, all with GaN or ZnO as one side, changes in the barrier for holes were worse than predicting none. That comes from ScAlN on GaN, which missed a second-hand value (Jin et al., 2020, as quoted by Lonergan et al., 2026) by 0.79 eV. Our DFT code gives the same barrier within 0.01, and the cause is unchecked. Scandium was left out of these rules after that was seen. The other nine missed by 0.07 on average, where their measured barriers average only 0.11 and none is over 0.25, so they miss the bar too. Of four barriers for electrons, two came out at about half the measured value, and one at over twice it. Larger barriers are unchecked, and the gaps weren't scored.", "properties": {"barrier for electrons": {"bar": "missed, with only four measured junctions against the six needed, which were 0.18 eV off on barriers that average 0.33", "least_change_taken_as_resolved": "0.35 eV"}, "barrier for holes": {"bar": "missed, with an error in a change of 0.25 eV, or 0.09 without one junction with scandium, where predicting no change has 0.17 and the bar is half of that", "least_change_taken_as_resolved": "0.35 eV"}}, "failed": {"barrier for holes, counting one junction with scandium, which was then left out of the family": "an error in a change of 0.25 eV, against a bar of 0.09 and 0.17 for predicting no change"}}, "limits": "The atoms are at rest and the interfaces abrupt. Each layer is taken as coherent and uniform, whether or not it could be grown so. This method's gaps are mostly too small, by up to about 0.3 eV in cubic III–V compounds, 0.5 in cubic II–VI ones and 0.9 in ZnO, so it can close a narrow gap that is really open. On this polar face the layers' polarisation gives them fields. The barriers are the steps at the interfaces, without those. An alloy's small cell can split its top valence bands without any strain, which lifts its valence edge. The small cell also mixes the valleys, so the conduction edge can lie 0.3 eV above the cell's lowest level, and is then uncertain by about 0.1. The line-up is the mean over two cuts of the alloy's cell, of which the first is shown.", "definition": "A barrier is the step in energy that a carrier meets in passing from the first layer into the second, as the mean of the superlattice's two interfaces. For electrons it is the second layer's conduction edge less the first's, and for holes the first layer's valence edge less the second's.", "barriers_eV": {"HSE06": {"electrons": 1.139, "holes": 0.641}, "HSE06 with spin–orbit coupling": {"electrons": 1.139, "holes": 0.642}}, "alignment_as_calculated": "of type I, with both carriers in the first layer", "fields_along_0001_in_the_superlattices_layers_MV_per_cm": [-4.6, 4.9], "first_layer": {"material": "Al0.25Ga0.75N", "cell": "one special quasirandom structure of 32 atoms", "unstrained_a_by_Vegards_law_A": 3.162, "mean_strain_in_plane_percent": -1.9, "strain_along_growth_axis_percent": 1.06, "mean_tensile_stress_in_plane_GPa": -9.1, "mean_bond_lengths_A": {"Al–N": 1.876, "Ga–N": 1.927}, "band_gap_eV": {"HSE06": 3.856, "HSE06 with spin–orbit coupling": 3.856}, "HSE06_valleys_above_conduction_edge_eV": {"Γ": [0.0], "U": [1.67, 1.66, 1.65], "K": [2.16], "M": [2.83, 2.79, 2.8]}, "r2SCAN_splitting_of_top_two_valence_bands_by_strain_and_the_cells_low_symmetry_eV": 0.017, "structure_before_relaxing": {"cell_A": [[6.204, 0.0, 0.0], [-3.102, 5.373, 0.0], [0.0, 0.0, 10.375]], "symbols": ["Al", "N", "Ga", "N", "Ga", "N", "Ga", "N", "Ga", "N", "Al", "N", "Ga", "N", "Ga", "N", "Ga", "N", "Ga", "N", "Al", "N", "Ga", "N", "Ga", "N", "Ga", "N", "Al", "N", "Ga", "N"], "positions_A": [[-0.0, 1.791, 1.297], [-0.0, 1.791, 3.242], [1.551, 0.895, 3.89], [1.551, 0.895, 0.648], [-0.0, 1.791, 6.484], [-0.0, 1.791, 8.429], [1.551, 0.895, 9.078], [1.551, 0.895, 5.836], [-1.551, 4.477, 1.297], [-1.551, 4.477, 3.242], [-0.0, 3.582, 3.89], [-0.0, 3.582, 0.648], [-1.551, 4.477, 6.484], [-1.551, 4.477, 8.429], [-0.0, 3.582, 9.078], [-0.0, 3.582, 5.836], [3.102, 1.791, 1.297], [3.102, 1.791, 3.242], [4.653, 0.895, 3.89], [4.653, 0.895, 0.648], [3.102, 1.791, 6.484], [3.102, 1.791, 8.429], [4.653, 0.895, 9.078], [4.653, 0.895, 5.836], [1.551, 4.477, 1.297], [1.551, 4.477, 3.242], [3.102, 3.582, 3.89], [3.102, 3.582, 0.648], [1.551, 4.477, 6.484], [1.551, 4.477, 8.429], [3.102, 3.582, 9.078], [3.102, 3.582, 5.836]]}, "structure_after_relaxing": {"cell_A": [[6.204, 0.0, 0.0], [-3.102, 5.373, 0.0], [0.0, 0.0, 10.365]], "symbols": ["Al", "N", "Ga", "N", "Ga", "N", "Ga", "N", "Ga", "N", "Al", "N", "Ga", "N", "Ga", "N", "Ga", "N", "Ga", "N", "Al", "N", "Ga", "N", "Ga", "N", "Ga", "N", "Al", "N", "Ga", "N"], "positions_A": [[-0.002, 1.793, 1.306], [-0.004, 1.829, 3.203], [1.545, 0.9, 3.894], [1.516, 0.914, 0.665], [0.0, 1.798, 6.476], [0.0, 1.793, 8.41], [1.554, 0.9, 9.08], [1.584, 0.917, 5.835], [-1.55, 4.475, 1.313], [-1.522, 4.456, 3.264], [0.001, 3.575, 3.888], [0.002, 3.544, 0.659], [-1.541, 4.475, 6.475], [-1.545, 4.478, 8.415], [0.008, 3.583, 9.082], [0.035, 3.599, 5.776], [3.104, 1.791, 1.302], [3.104, 1.794, 3.235], [4.657, 0.898, 3.906], [4.688, 0.912, 0.654], [3.104, 1.79, 6.479], [3.102, 1.787, 8.366], [4.65, 0.891, 9.067], [4.621, 0.878, 5.858], [1.549, 4.478, 1.316], [1.52, 4.459, 3.258], [3.099, 3.582, 3.92], [3.099, 3.584, 0.631], [1.544, 4.475, 6.464], [1.545, 4.477, 8.354], [3.094, 3.58, 9.054], [3.07, 3.562, 5.87]]}}, "second_layer": {"material": "AlN", "cell": "four atoms", "unstrained_a_by_Vegards_law_A": 3.102, "mean_strain_in_plane_percent": 0.0, "strain_along_growth_axis_percent": 0.0, "mean_tensile_stress_in_plane_GPa": 0.0, "mean_bond_lengths_A": {"Al–N": 1.888}, "band_gap_eV": {"HSE06": 5.637, "HSE06 with spin–orbit coupling": 5.636}, "HSE06_valleys_above_conduction_edge_eV": {"Γ": [-0.0], "U": [0.67, 0.67, 0.67], "K": [0.71], "M": [1.55, 1.55, 1.55]}, "r2SCAN_splitting_of_top_two_valence_bands_eV": 0.223, "structure_before_relaxing": {"cell_A": [[3.102, 0.0, 0.0], [-1.551, 2.686, 0.0], [0.0, 0.0, 4.97]], "symbols": ["Al", "N", "Al", "N"], "positions_A": [[-0.0, 1.791, 1.242], [-0.0, 1.791, 3.106], [1.551, 0.895, 3.728], [1.551, 0.895, 0.621]]}, "structure_after_relaxing": {"cell_A": [[3.102, 0.0, 0.0], [-1.551, 2.686, 0.0], [0.0, 0.0, 4.97]], "symbols": ["Al", "N", "Al", "N"], "positions_A": [[0.0, 1.791, 1.226], [-0.0, 1.791, 3.123], [1.551, 0.895, 3.711], [1.551, 0.895, 0.638]]}}, "superlattice_before_relaxing": {"cell_A": [[6.204, 0.0, 0.0], [-3.102, 5.373, 0.0], [0.0, 0.0, 30.458]], "symbols": ["Al", "N", "Ga", "N", "Ga", "N", "Ga", "N", "Ga", "N", "Al", "N", "Ga", "N", "Ga", "N", "Ga", "N", "Ga", "N", "Al", "N", "Ga", "N", "Ga", "N", "Ga", "N", "Al", "N", "Ga", "N", "Al", "N", "Ga", "N", "Ga", "N", "Al", "N", "Ga", "N", "Ga", "N", "Ga", "N", "Ga", "N", "Al", "N", "Al", "N", "Al", "N", "Al", "N", "Al", "N", "Al", "N", "Al", "N", "Al", "N", "Al", "N", "Al", "N", "Al", "N", "Al", "N", "Al", "N", "Al", "N", "Al", "N", "Al", "N", "Al", "N", "Al", "N", "Al", "N", "Al", "N", "Al", "N", "Al", "N", "Al", "N", "Al", "N"], "positions_A": [[-0.002, 1.793, 1.306], [-0.004, 1.829, 3.203], [1.545, 0.9, 3.894], [1.516, 0.914, 0.665], [0.0, 1.798, 6.476], [0.0, 1.793, 8.41], [1.554, 0.9, 9.08], [1.584, 0.917, 5.835], [-1.55, 4.475, 1.313], [-1.522, 4.456, 3.264], [0.001, 3.575, 3.888], [0.002, 3.544, 0.659], [-1.541, 4.475, 6.475], [-1.545, 4.478, 8.415], [0.008, 3.583, 9.082], [0.035, 3.599, 5.776], [3.104, 1.791, 1.302], [3.104, 1.794, 3.235], [4.657, 0.898, 3.906], [4.688, 0.912, 0.654], [3.104, 1.79, 6.479], [3.102, 1.787, 8.366], [4.65, 0.891, 9.067], [4.621, 0.878, 5.858], [1.549, 4.478, 1.316], [1.52, 4.459, 3.258], [3.099, 3.582, 3.92], [3.099, 3.584, 0.631], [1.544, 4.475, 6.464], [1.545, 4.477, 8.354], [3.094, 3.58, 9.054], [3.07, 3.562, 5.87], [-0.002, 1.793, 11.671], [-0.004, 1.829, 13.568], [1.545, 0.9, 14.258], [1.516, 0.914, 11.03], [-1.55, 4.475, 11.678], [-1.522, 4.456, 13.628], [0.001, 3.575, 14.252], [0.002, 3.544, 11.024], [3.104, 1.791, 11.667], [3.104, 1.794, 13.6], [4.657, 0.898, 14.271], [4.688, 0.912, 11.019], [1.549, 4.478, 11.68], [1.52, 4.459, 13.623], [3.099, 3.582, 14.285], [3.099, 3.584, 10.995], [-0.0, 1.791, 16.773], [-0.0, 1.791, 18.67], [1.551, 0.895, 19.258], [1.551, 0.895, 16.185], [-0.0, 1.791, 21.743], [-0.0, 1.791, 23.64], [1.551, 0.895, 24.228], [1.551, 0.895, 21.155], [-0.0, 1.791, 26.713], [-0.0, 1.791, 28.61], [1.551, 0.895, 29.198], [1.551, 0.895, 26.125], [-1.551, 4.477, 16.773], [-1.551, 4.477, 18.67], [-0.0, 3.582, 19.258], [-0.0, 3.582, 16.185], [-1.551, 4.477, 21.743], [-1.551, 4.477, 23.64], [-0.0, 3.582, 24.228], [-0.0, 3.582, 21.155], [-1.551, 4.477, 26.713], [-1.551, 4.477, 28.61], [-0.0, 3.582, 29.198], [-0.0, 3.582, 26.125], [3.102, 1.791, 16.773], [3.102, 1.791, 18.67], [4.653, 0.895, 19.258], [4.653, 0.895, 16.185], [3.102, 1.791, 21.743], [3.102, 1.791, 23.64], [4.653, 0.895, 24.228], [4.653, 0.895, 21.155], [3.102, 1.791, 26.713], [3.102, 1.791, 28.61], [4.653, 0.895, 29.198], [4.653, 0.895, 26.125], [1.551, 4.477, 16.773], [1.551, 4.477, 18.67], [3.102, 3.582, 19.258], [3.102, 3.582, 16.185], [1.551, 4.477, 21.743], [1.551, 4.477, 23.64], [3.102, 3.582, 24.228], [3.102, 3.582, 21.155], [1.551, 4.477, 26.713], [1.551, 4.477, 28.61], [3.102, 3.582, 29.198], [3.102, 3.582, 26.125]]}, "superlattice_after_relaxing": {"cell_A": [[6.204, 0.0, 0.0], [-3.102, 5.373, 0.0], [0.0, 0.0, 30.458]], "symbols": ["Al", "N", "Ga", "N", "Ga", "N", "Ga", "N", "Ga", "N", "Al", "N", "Ga", "N", "Ga", "N", "Ga", "N", "Ga", "N", "Al", "N", "Ga", "N", "Ga", "N", "Ga", "N", "Al", "N", "Ga", "N", "Al", "N", "Ga", "N", "Ga", "N", "Al", "N", "Ga", "N", "Ga", "N", "Ga", "N", "Ga", "N", "Al", "N", "Al", "N", "Al", "N", "Al", "N", "Al", "N", "Al", "N", "Al", "N", "Al", "N", "Al", "N", "Al", "N", "Al", "N", "Al", "N", "Al", "N", "Al", "N", "Al", "N", "Al", "N", "Al", "N", "Al", "N", "Al", "N", "Al", "N", "Al", "N", "Al", "N", "Al", "N", "Al", "N"], "positions_A": [[-0.002, 1.794, 1.299], [-0.003, 1.83, 3.204], [1.545, 0.901, 3.885], [1.513, 0.913, 0.651], [0.0, 1.799, 6.463], [0.001, 1.794, 8.405], [1.555, 0.9, 9.065], [1.585, 0.918, 5.834], [-1.549, 4.475, 1.307], [-1.52, 4.457, 3.264], [0.002, 3.576, 3.877], [-0.001, 3.542, 0.642], [-1.541, 4.475, 6.46], [-1.545, 4.478, 8.41], [0.008, 3.584, 9.068], [0.037, 3.599, 5.773], [3.103, 1.791, 1.293], [3.104, 1.793, 3.233], [4.657, 0.897, 3.894], [4.69, 0.914, 0.647], [3.105, 1.791, 6.466], [3.103, 1.788, 8.361], [4.651, 0.891, 9.053], [4.621, 0.878, 5.855], [1.548, 4.477, 1.303], [1.519, 4.459, 3.255], [3.098, 3.582, 3.906], [3.102, 3.585, 0.625], [1.546, 4.476, 6.453], [1.546, 4.478, 8.349], [3.095, 3.581, 9.04], [3.07, 3.562, 5.866], [-0.001, 1.794, 11.654], [-0.001, 1.832, 13.558], [1.542, 0.9, 14.248], [1.517, 0.915, 11.023], [-1.549, 4.476, 11.662], [-1.518, 4.458, 13.62], [-0.001, 3.574, 14.243], [0.003, 3.544, 11.018], [3.103, 1.791, 11.654], [3.102, 1.792, 13.598], [4.661, 0.9, 14.252], [4.688, 0.912, 11.015], [1.549, 4.477, 11.67], [1.518, 4.459, 13.624], [3.102, 3.584, 14.264], [3.099, 3.585, 10.992], [-0.0, 1.797, 16.786], [-0.0, 1.794, 18.674], [1.55, 0.894, 19.27], [1.549, 0.897, 16.208], [-0.0, 1.79, 21.756], [-0.0, 1.79, 23.644], [1.551, 0.895, 24.24], [1.55, 0.894, 21.158], [-0.0, 1.79, 26.724], [-0.0, 1.79, 28.609], [1.546, 0.896, 29.218], [1.551, 0.895, 26.128], [-1.544, 4.474, 16.78], [-1.548, 4.476, 18.671], [-0.0, 3.582, 19.276], [-0.001, 3.578, 16.149], [-1.552, 4.477, 21.756], [-1.552, 4.477, 23.644], [-0.0, 3.582, 24.24], [-0.0, 3.582, 21.161], [-1.55, 4.478, 26.728], [-1.549, 4.479, 28.616], [-0.001, 3.578, 29.213], [-0.0, 3.582, 26.128], [3.101, 1.79, 16.792], [3.102, 1.79, 18.677], [4.653, 0.894, 19.27], [4.655, 0.897, 16.209], [3.102, 1.791, 21.754], [3.102, 1.791, 23.642], [4.652, 0.895, 24.241], [4.653, 0.894, 21.158], [3.101, 1.789, 26.73], [3.101, 1.788, 28.62], [4.657, 0.896, 29.215], [4.652, 0.895, 26.128], [1.544, 4.474, 16.78], [1.547, 4.476, 18.671], [3.102, 3.582, 19.267], [3.102, 3.581, 16.217], [1.551, 4.477, 21.756], [1.551, 4.477, 23.644], [3.102, 3.581, 24.243], [3.102, 3.582, 21.156], [1.549, 4.478, 26.728], [1.548, 4.479, 28.616], [3.102, 3.583, 29.204], [3.102, 3.581, 26.133]]}, "run_times": ["r²SCAN+rVV10 relaxation of a strained layer in VASP, 2 runs (4 to 32 atoms): 98 to 1,080 s each on 16 vCPUs (AMD EPYC, Intel Xeon).", "r²SCAN and HSE06 levels of a strained layer in VASP, 2 runs (4 to 32 atoms): 66 to 4,783 s each on 16 vCPUs (AMD EPYC).", "r²SCAN levels of a strained layer, without and with spin–orbit coupling, in VASP, 2 runs (4 to 32 atoms): 37 to 847 s each on 16 vCPUs (AMD EPYC, Intel Xeon).", "r²SCAN relaxation of the superlattice in VASP, 2 runs (96 atoms): 884 to 5,088 s each on 60 vCPUs (AMD EPYC)."]}